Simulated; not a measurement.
{"formula": "Mg3CdTe4", "space_group": "P-43m", "property": "point defect", "of": {"defect": "interstitial Te"}, "method": {"name": "r²SCAN+rVV10 supercell at one k-point, searched from several starting structures in PBEsol, corrected for its size, and set against HSE06's band edges, with the energies of the states that are stable or nearly so from a larger supercell of 96 atoms", "program": "VASP 6.6.1, with our DFT code for the band edges and the permittivity, and pydefect 0.10.1 for the correction", "known_error": "This sort of defect wasn't checked systematically, but donors' levels deeper than 0.1 eV were 0.4 eV from measured ones on average, and anion vacancies' 0.6 eV; formation energies were 0.5 eV off for Schottky and Frenkel pairs, nearly all in halides, and a like calculation of neutral oxygen vacancies was 0.8 eV off; those tests had no larger supercell."}, "notes": ["Charges from +4 to −2 were calculated, in a supercell of 48 atoms whose images lie 11.2 Å apart. There, at one mean-value k-point, away from Γ, VASP relaxed 38 defect structures with PBEsol, and then, with r²SCAN+rVV10, the best at each charge that the defect held. A relaxation stops, often at its first step in the second functional, once it is predicted to gain under 4 meV more in the first or 8 meV in the second, and that gain is counted. One that runs out of steps may have up to 50 meV left. The size correction (after Kumagai and Oba) uses a static permittivity of 7.9.", "The remaining notes are on the crystal's structure and ground state.", "The gap in r²SCAN+rVV10 is typically 20 to 30% too narrow, by our tests.", "With spin–orbit coupling a gap in r²SCAN+rVV10 is usually too narrow, so it needn't be nearer the real one than the gap without."], "caution": "Some of these results are doubtful; see the notes after them.", "values": {"host_band_gap_eV": 2.75, "stable_charges": [2, 0, -2], "transition_levels": [{"charges": "+2/0", "above_valence_band_eV": 0.57, "below_conduction_band_eV": 2.19}, {"charges": "0/-2", "above_valence_band_eV": 2.53, "below_conduction_band_eV": 0.22}], "formation_energy_with_fermi_level_at_valence_band_top_eV": {"+3": 0.87, "+2": 0.64, "+1": 1.34, "0": 1.77, "-2": 6.84}, "formation_energy_with_fermi_level_in_mid_gap_eV": 1.77, "growth_for_these_energies": {"favours_the_defect": "most", "chemical_potentials_from_elements_at_0_K_eV": {"Te": -0.09}, "in_equilibrium_with": ["solid CdTe from the Materials Project", "solid MgTe₂ from the Materials Project"]}, "opposite_growth": {"chemical_potentials_from_elements_at_0_K_eV": {"Te": -1.03}, "in_equilibrium_with": ["elemental Cd", "solid MgTe from the Materials Project"], "adds_to_formation_energy_eV": 0.95}, "capture_of_a_carrier": {"charge_before": 2, "captures": "electron", "zero_phonon_line_eV": 2.05, "relaxation_energy_eV": 1.16, "mean_phonon_energy_meV": null, "huang_rhys_factor": null, "classical_barrier_to_nonradiative_capture_eV": null, "emission_peak_if_radiative_eV": 0.89, "emission_width_at_300_K_eV": 0.58}}, "structure": {"cell": {"a": 6.458}, "sites": [["Mg", "3c", 0, 0.5, 0.5], ["Cd", "1a", 0, 0, 0], ["Te", "4e", 0.253, 0.253, 0.253]], "relaxed_in": "r²SCAN+rVV10", "starting_structure": "an ordered model of a disordered alloy, made by putting other elements into a structure from the Materials Project or the Crystallography Open Database and relaxing it with the learned potential PET-OMat"}, "ground_state": {"method": "r²SCAN+rVV10", "program": "our DFT code", "energy_above_hull_meV_per_atom": 2, "magnetic_order": "none"}, "notes_on_the_results": {"notes": ["Aligned by the mean electrostatic potential, HSE06's valence-band top lies 0.26 eV below r²SCAN+rVV10's, and its conduction-band bottom 0.10 eV above r²SCAN+rVV10's, whose gap is 2.40 eV with the supercell's settings. These values leave out spin–orbit coupling, which narrows the ground state's gap by 0.26 eV. Unless it is said below, a deep level stays put while those edges move, so its depth changes by that edge's shift.", "With r²SCAN+rVV10, VASP also relaxed the states that are stable or nearly so in a larger supercell, of 96 atoms whose images lie 15.8 Å apart, and corrected them likewise. That changed their energies by −0.19 eV at +3, −0.18 eV at +2, −0.01 eV at +1, −0.01 eV at 0, +0.09 eV at −1, −0.06 eV at −1 with the hole trapped, −0.03 eV at −1 with the hole trapped in another way and −0.04 eV at −2. The results include those changes, while the structures, the relaxation that follows a capture and any other state's energy are the first cell's. Counting from the valence-band top, the first cell alone gave (+2/0) at 0.48 eV; (0/−2) at 2.55 eV.", "The level (+2/0) takes more than one electron at once (negative U), and there the charge +1 lies 0.14 eV higher. The level (0/−2) takes more than one electron at once (negative U), and there the charge −1 lies 0.12 eV higher with its hole self-trapped (and its self-interaction taken out).", "At a charge of −2, it has 6 Mg at 2.88 to 2.98 Å and 4 Te at 3.37 Å. At a charge of 0, it has 1 Te at 2.76 Å, 1 Cd at 2.78 Å and 2 Mg at 2.88 to 2.92 Å, and one Te atom has moved 1.4 Å away from it. At a charge of +2, it has 3 Te at 2.89 to 3.16 Å and 1 Mg at 3.17 Å, and one Mg atom has moved 2.6 Å away from it.", "These energies put the crystal 2 meV per atom above its competing phases of other formulas, which is within the functional's error, so it is taken as level with them, which narrows the chemical potentials' range or fixes them. From its element at 0 K, whatever else that would form, it costs 0.09 eV less.", "At a charge of +2 the defect can capture an electron from the conduction-band bottom, which frees 2.05 eV. The atoms then rearrange, by 63.4 amu^½ Å in mass-weighted distance, and give 1.16 eV to phonons, so the emission peaks at 0.89 eV. Of that relaxation, 0.07 eV is the correction for the cell's size, mostly for the ions' polarisation beyond it. The motion and its forces are only those within the cell. An atom moves by 1.5 Å or more, so that distance is too long if a like site lies nearer. By the forces that set off that motion, the phonons' mean energy is 12 meV, and so the Huang–Rhys factor is 93. That makes the band 0.28 eV wide at half its height in the cold, and 0.58 eV at 300 K. The two states' parabolas cross 0.17 eV up, which is the classical barrier to capture without light. Any error in HSE06's gap passes into these energies. This capture is at the level (+2/+1), 0.71 eV above the valence-band top and 2.05 eV below the conduction-band bottom. That isn't among the levels above, since the state at a charge of +1 misses being stable by 0.14 eV where it comes nearest. In that state, with one unpaired electron and 70% of the atoms' spin on three Te, it has 1 Te at 2.71 Å, 1 Cd at 2.85 Å and 2 Mg at 2.97 to 3.00 Å, and one Te atom has moved 1.4 Å away from it. One pair of parabolas doesn't describe so long a move, so the phonons' energy, the Huang–Rhys factor and the barrier can't be trusted. In our tests in GaN, this method's emission peaks were 0.15 to 0.9 eV too low.", "That near the conduction-band bottom, and at so high a charge, (0/−2) may not lie in the gap at all, given the error of the correction for the cell's size.", "With the Fermi level at the valence-band top, the formation energy is 4.42 eV at a charge of −1. By these runs that charge is never stable.", "The size correction reaches 2.3 eV in the first supercell, so the energy at a charge of +3 is less sure. Each charge's spin was chosen in PBEsol, at a k-point that splits degenerate levels, so a higher one may be the true one. Only its likeliest places were calculated, so a lower one may have been missed. At a charge of +2 it has pushed one Mg so far that it may have taken that atom's site, and left that atom as the interstitial. The two may then cost less apart. Only the nearest neighbours are listed, so longer bonds may be left out. HSE06 often makes so wide a gap too narrow, by a few tenths of an eV or, in the widest, by over 2 eV, so levels may lie further from one edge or both than is given, and one just inside the true gap may be missed. The edges' error also passes into the formation energies of charged states, and of those with a shallow or localised carrier."]}, "run_times": {"this_property": ["Our DFT code, r²SCAN single point, 2 runs (8 atoms): 12 s (32 k-points) and 12 s (128 k-points) on 4 vCPUs (Intel Xeon).", "Our DFT code, r²SCAN single point with band energies, 3 runs (8 atoms): from 7 s (5×5×5 k-mesh, bands at 4 k-points) to 13 s (32 k-points, bands at 19 k-points) on 4 vCPUs (Intel Xeon), summing to 28 s.", "Our DFT code, HSE06 single point (8 atoms, 32 k-points): 16 s on 16 vCPUs (AMD EPYC).", "Our DFT code, r²SCAN DFPT Γ-point phonons, permittivity and Born charges with their ground state (8 atoms, 54 k-points, further k-points of its own for the field's response): 99 s on 4 vCPUs (Intel Xeon 6975P-C).", "pydefect, finite-size charge corrections, 52 runs: 2 to 6 s each on 4 vCPUs, summing to 2.5 min.", "Its runs, timed or not, include those on the perfect crystal, and any on an element, but not those behind its hull of competing phases."]}}